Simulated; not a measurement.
{"formula": "RbIn(SeO4)2", "space_group": "R-3", "property": "effective masses", "method": {"name": "r²SCAN without spin–orbit coupling or phonons, as the bare bands' conductivity masses, averaged over each edge's carriers at 300 K", "program": "The DFT code and BoltzTraP2 26.3.1", "known_error": "We have no test on bands as narrow as its holes', whose masses depend strongly on the functional, and whose real carriers often hop as small polarons, while in our tests the electrons' masses of 12 semiconductors were 8% off HSE06's."}, "notes": ["A carrier's mass is the harmonic mean over directions.", "The distance to the next band is the least at one k-point, among the states within 0.1 eV of the edge.", "Coordinates of k are in the reciprocal axes of the conventional cell.", "The remaining notes are on the crystal's structure and ground state.", "The gap in r²SCAN is typically 20 to 30% too narrow, by our tests."], "structure": {"cell": {"a": 5.094, "c": 25.659}, "sites": [["Rb", "3a", 0, 0, 0], ["In", "3b", 0, 0, 0.5], ["Se", "6c", 0, 0, 0.2382], ["O", "6c", 0, 0, 0.3012], ["O", "18f", 0.012, 0.3127, 0.2167]], "relaxed_in": "r²SCAN", "starting_structure": "a calculated one, made by putting other elements into a structure from the Materials Project or the Crystallography Open Database and relaxing it with the learned potential PET-OMat"}, "values": {"electron_mass_mₑ": 0.57, "electron_masses_by_direction_mₑ": {"in the ab plane": 0.51, "along c": 0.77}, "electron_density_of_states_mass_mₑ": 0.57, "effective_density_of_conduction_states_at_300_K_per_cm3": 1.1e+19, "conduction_bottom_at": "Γ", "distance_to_the_next_conduction_band_eV": 1.58, "hole_mass_mₑ": 4.7, "hole_masses_by_direction_mₑ": {"in the ab plane": 5.6, "along c": 3.6}, "hole_density_of_states_mass_mₑ": 7.0, "effective_density_of_valence_states_at_300_K_per_cm3": 4.7e+20, "valence_top_at": "zone-boundary point k = (0, 0, 1.5)", "distance_to_the_next_valence_band_eV": 0.0}, "ground_state": {"method": "r²SCAN", "program": "dft", "energy_above_hull_meV_per_atom": 0, "magnetic_order": "none"}, "notes_on_the_results": {"notes": ["Two bands meet at the valence top, to within 5 meV."]}, "run_times": {"this_property": ["r²SCAN single point with band energies (12 atoms, 49 k-points, bands at 46 k-points): 13 s on 4 vCPUs (Intel Xeon).", "r²SCAN single point with band energies, 4 runs (12 atoms, 49 k-points): from 9 s (bands at 128 k-points) to 21 s (bands at 272 k-points) on 16 vCPUs, summing to 52 s.", "BoltzTraP2, band interpolation and Boltzmann transport (12 atoms, 7 bands, 414 irreducible k-points): 9 s on 4 vCPUs (AMD EPYC).", "Together these used 15 vCPU-minutes."]}}